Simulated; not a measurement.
{"formula": "CoMnO4", "space_group": "Pmc2_1", "property": "refractive index and optical absorption", "method": {"name": "r²SCAN+U+rVV10 by independent particles, moved to HSE06's gap, without excitons, local fields, phonons or spin–orbit coupling", "program": "dft", "known_error": "We have no test on magnets, and in our tests on 54 other crystals with direct gaps over 1.2 eV, it missed the refractive index measured below the gap by 3% on average."}, "notes": ["In a magnet one shift for all transitions is crude, and those within an ion's own shell, which colour many such crystals, are missing. Local fields would lower the index and the absorption most for light polarised perpendicular to its layers. In our tests on four layered semiconductors, that index less the one within the layers was 0.2 to 0.6 too high, so a large birefringence may be half the real one, and a small one many times too small or of the wrong sign.", "The onsets share the error of HSE06's gap. In our tests on 44 magnetic insulators of 3d metals, HSE06 missed the measured gap, mostly an edge of absorption, by 0.7 eV on average, and was usually too wide.", "Coordinates of k are in the reciprocal axes of the conventional cell.", "The remaining notes are on the crystal's structure and ground state.", "In our tests on oxides, the gap in r²SCAN with a U missed measured ones by 0.5 eV on average, and was about as often too wide as too narrow.", "r²SCAN+U+rVV10 can choose the wrong magnetic order, or give one to a crystal that really has none."], "caution": "The crystal's structure or ground state is in some doubt; see the notes after the results.", "structure": {"cell": {"a": 2.845, "b": 4.896, "c": 8.76}, "sites": [["Co", "2a", 0, 0.1686, 0], ["Mn", "2b", 0.5, 0.3313, 0.5002], ["O", "2a", 0, 0.162, 0.3923], ["O", "2a", 0, 0.4992, 0.1081], ["O", "2b", 0.5, 0.0054, 0.107], ["O", "2b", 0.5, 0.3321, 0.8929]], "relaxed_in": "r²SCAN+U+rVV10 (U = 2.3 eV on Co and 1.7 eV on Mn)", "starting_structure": "a calculated one from the Materials Project"}, "values": {"refractive_index_at_long_wavelengths": 2.67, "electronic_permittivity": 7.12, "refractive_index_at_589_nm": 2.92, "refractive_index_at_589_nm_by_polarisation": {"along a": 3.14, "along b": 3.13, "along c": 2.44}, "birefringence_at_long_wavelengths": 0.582, "birefringence_at_589_nm": 0.696, "abbe_number": null, "onset_of_direct_absorption_at_1_per_μm_eV": 2.79, "onset_above_band_gap_eV": 0.32, "onset_of_direct_absorption_at_10_per_μm_eV": 3.08, "direct_absorption_at_589_nm_per_μm": 0, "efficiency_of_an_ideal_solar_cell_0.5_μm_thick_by_direct_absorption_percent": 7.5}, "ground_state": {"method": "r²SCAN+U+rVV10", "program": "dft", "energy_above_hull_meV_per_atom": 145, "magnetic_order": "ferromagnetic"}, "notes_on_the_results": {"notes": ["Every transition is moved up by 1.09 eV, which makes the least direct gap 2.60 eV, as in HSE06. The band gap in HSE06 is 2.47 eV, and without a phonon or the flip of a spin nothing is absorbed between the two.", "The transition across r²SCAN+U+rVV10's least direct gap, at a point near k = (0, 0.43, 0), is weak: its Kane energy 2|p|²/m is 0.09 eV, as a mean over polarisations (0.00 along a, 0.07 along b and 0.20 along c). The first transition at that point whose mean Kane energy is 1 eV or more lies 0.69 eV higher.", "Some polarisation reaches 1 per μm at 2.63 eV, and at 2.90 eV all of them do, a spread of 0.27 eV. By axis, it is first reached at 2.90 eV along a, 2.75 eV along b and 2.63 eV along c.", "Up to 10 eV, the mean ε₂, smoothed, has peaks of 12 at 4.5 eV and 7.5 at 6.6 eV.", "The mean index rises by 0.2720 from 656 to 486 nm, for an Abbe number of 7.1, which doesn't count, since the crystal absorbs at or near those wavelengths.", "Sunlight (AM1.5G) offers 6.6 mA/cm² above the band gap of 2.47 eV, of which a film 500 nm thick on a mirror, with no reflection at its front, absorbs 3.8 by direct transitions. With only the radiative loss of a perfect absorber with that gap, a film's efficiency would be 7.5%.", "The remaining notes are on the crystal's structure and ground state.", "The crystal's relaxation moved far from the starting structure.", "The crystal's relaxation began in space group P2_1 with 12 atoms in the primitive cell, and ended within 0.03 Å of the higher symmetry of space group Pmc2_1.", "Another structure of this formula, one from the Materials Project in space group Cmmm, lies 53 meV per atom below the crystal."]}, "run_times": {"this_property": ["HSE06 single point with band energies (12 atoms, 64 k-points, bands at 4 k-points, spin-polarised): 65 s on 16 vCPUs (AMD EPYC).", "r²SCAN+U+rVV10 single point with independent-particle optics, 2 runs (12 atoms, 324 k-points, spin-polarised): 43 s (1 k-point for the optics, 37 empty bands) and 2.8 min (51 empty bands) on 16 vCPUs (AMD EPYC).", "Together these used 73 vCPU-minutes."]}}